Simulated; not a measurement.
{"step": "acac* + O* → CH3C(O)CHC(CH2)O* + OH*", "abbreviations": {"acac": "acetylacetonate, C5H7O2"}, "face": "Ni(111)", "about": "Part of a network of reactions for the thermal atomic layer deposition of Ni on itself. The slab was cut from the crystal at rev-vdW-DF2's lattice (a = 3.497 Å), and is 6.1 Å thick, with its lowest 50% of atoms held. It's a magnet in rev-vdW-DF2, with up to 0.7 μB on an atom, and the learned potentials that proposed its structures take no spin. In rev-vdW-DF2's tests of this slab with Cl, CO and an adatom, a finer k-mesh than the energies' moved an energy of adsorption by up to 0.01 eV (0.8%), a wider cell (where the site was the same) by 0.007 eV (0.4%), and more held layers by 0.01 eV (0.6%), where the percentages are of those energies' mean size. r²SCAN+rVV10 makes the clean slab a stronger magnet than rev-vdW-DF2 does (0.81 μB an atom against 0.65), and can stand apart on it: counted from CH₄ and H₂, it puts a C atom 0.48 eV higher, against at most 0.13 on the pure metals without spin.", "method": "Plane-wave PAW DFT in our DFT code. rev-vdW-DF2 made the structures and vibrations, from starts that learned potentials proposed, and r²SCAN+rVV10, optB88-vdW and RPBE are single points on those structures. optB88-vdW is close kin to rev-vdW-DF2, so their agreement shows little, and RPBE has no dispersion, so it binds large fragments too weakly. A star marks what is adsorbed. Each fragment is alone in its cell on a clean face, where a film that grows is crowded and rough. Energies are electronic, with no zero-point energy unless they say so. The slab is Ni64, with its lowest 32 atoms held, in a cell of 0.85 nm² by 22.5 Å, with a dipole correction. Its k-mesh is 2×2 shifted for structures and 3×3 shifted for energies, which are extrapolated from a Gaussian smearing of 0.2 eV. Each energy had a search for lower electronic states. rev-vdW-DF2's also tested for a magnet, and the other methods have spin only where it found one. Wavenumbers are with the slab held still, so by the reduced mass the stretch of a bond to one of its atoms is too low, by up to about half where that atom is much the lighter. Reactants and products are each at their lowest found, and apart, from runs that aren't among those timed here. Atoms count as bonded within 1.22 times the sum of their covalent radii plus 0.1 Å, and hollows of different stacking aren't told apart.", "search": "The learned potential PET-MAD began 18 scans and 40 guesses with the bonds half made, and refined the lowest, which it also tried at 24 other places. Another learned potential climbed from 32 copies of the lowest tops. DFT tried 4 of the lowest paths, and a lower one may exist. Moves between sites and conformers are taken to be faster than the step. One calculator jumped between all these structures, which is the likely cause of any warning on its trajectory's energy.", "known_errors": ["Against 15 barriers of small molecules on Ru, Rh, Ir and NiAl, derived from measurements (three are those of functionals that match molecular beams, one of them RPBE), the mean absolute error was 0.41 eV (46% of the mean size) in rev-vdW-DF2, 0.50 (55%) in r²SCAN+rVV10, 0.35 (39%) in optB88-vdW and 0.16 (18%) in RPBE. On average rev-vdW-DF2 put the 7 from the gas 0.56 eV (77%) too low, the 5 splittings on the surface 0.29 eV (31%) too low and the 3 recombinations 0.28 eV (22%) too high. In rev-vdW-DF2, 29 differences between them of over 0.2 eV (0.87 on average) were 58% off, and 86% had the right sign. So rev-vdW-DF2 missed our pass mark (0.2 eV and 25%, with differences under 50% off and 85% right in sign). RPBE met it. Trends between faces are barely tested. No measured case had a halogen, a precursor or a large ligand, or was on Mo or a silicide.", "A random 162 steps were searched again on PET-MAD alone, about three times as hard and from another seed. In rev-vdW-DF2 its top was over 0.1 eV lower (about 14% of a typical barrier) in 24, and that much higher in 11. Only 10 of the lower ones were converged saddles that lead to the products, and those were at most 0.5 eV lower.", "As a test of the program alone, VASP made r²SCAN+rVV10 single points on the same structures for 1099 steps of smaller fragments without spin. Its barriers differed from our DFT code's by a mean 0.004 eV (0.6% of their mean size), and by at most 0.03."], "outcome": "In DFT a rough band between a minimum of the reactants and one of the products showed no saddle above both, so the top is the highest minimum on it.", "top_above_the_reactants_eV": {"rev-vdW-DF2": 0.99, "r²SCAN+rVV10": 0.99, "optB88-vdW": 0.96, "RPBE": 0.95, "range": "0.04 eV, 4% of their mean size (0.03 eV without RPBE)"}, "reaction_energy_eV": {"rev-vdW-DF2": 0.17, "r²SCAN+rVV10": -0.08, "optB88-vdW": 0.19, "RPBE": 0.23, "range": "0.31 eV, 185% of their mean size (0.27 eV without RPBE)", "signs": "differ"}, "rates": {"about": "By transition-state theory, at kT/h over the highest in free energy of the top and the two sides, with no tunnelling, diffusion or count of equivalent paths. Where two fragments meet, a constant is per site, and is to be multiplied by both coverages. The adsorbate's atoms vibrate harmonically on a rigid slab, with imaginary modes and those under 50 cm⁻¹ raised to that, which understates the entropy of what is loosely bound.", "°C": [200, 300, 400], "forward": {"rev-vdW-DF2_zero_point_change_to_the_top_eV": -0.09, "rev-vdW-DF2_prefactor_over_the_top_at_300_°C_per_s": "1.5e+13", "log10_rate_constant_per_s": {"rev-vdW-DF2": [3.4, 5.2, 6.5], "r²SCAN+rVV10": [3.4, 5.2, 6.5], "optB88-vdW": [3.8, 5.5, 6.7], "RPBE": [3.9, 5.6, 6.8], "range": [0.5, 0.4, 0.3], "range_without_RPBE": [0.4, 0.3, 0.2]}}, "backward": {"rev-vdW-DF2_zero_point_change_to_the_top_eV": -0.05, "rev-vdW-DF2_prefactor_over_the_top_at_300_°C_per_s": "7.6e+12", "log10_rate_constant_per_s": {"rev-vdW-DF2": [4.7, 6.2, 7.2], "r²SCAN+rVV10": [2.0, 3.9, 5.3], "optB88-vdW": [5.2, 6.5, 7.5], "RPBE": [5.7, 7.0, 7.9], "range": [3.7, 3.1, 2.6], "range_without_RPBE": [3.2, 2.6, 2.2]}}}, "in_rev-vdW-DF2": {"apart": {"acac*": "C to 1 Ni (×2); O to 2 Ni (×2); C to 2 Ni", "O*": "O to 3 Ni", "CH3C(O)CHC(CH2)O*": "C to 1 Ni (×3); O to 2 Ni; O to 1 Ni", "OH*": "O to 3 Ni"}, "along_the_path": {"before": {"eV_against_the_top_on_the_structures_mesh": -0.76, "parting_C10–H11_Å": 1.1, "forming_H11–O15_Å": 2.69, "bonded": "C to 1 Ni (×2); O to 2 Ni; O to 1 Ni; O to 3 Ni"}, "top": {"eV_against_the_top_on_the_structures_mesh": 0.0, "parting_C10–H11_Å": 1.73, "forming_H11–O15_Å": 1.05, "bonded": "C to 1 Ni (×2); O to 2 Ni; O to 1 Ni; O to 3 Ni"}, "after": {"eV_against_the_top_on_the_structures_mesh": 0.0, "parting_C10–H11_Å": 1.73, "forming_H11–O15_Å": 1.05, "bonded": "C to 1 Ni (×2); O to 2 Ni; O to 1 Ni; O to 3 Ni"}}, "at_the_top": {"bonds_to_the_slab_Å": {"C5–Ni(s)": [2.0], "O6–Ni(s)": [2.0, 2.01], "C7–Ni(s)": [2.03], "O14–Ni(s)": [1.91], "O15–Ni(s)": [1.92, 1.93, 1.96]}, "own_bonds_Å": {"C1–C5": 1.51, "C5–O6": 1.37, "C5–C7": 1.48, "C7–C9": 1.49, "C9–C10": 1.39, "C9–O14": 1.32}, "bader_charge_e": -1.58, "bader_charges_e": {"C1": 0.02, "C5": 0.47, "O6": -1.01, "C7": -0.15, "C9": 0.66, "C10": -0.15, "O14": -1.08, "O15": -1.07}, "work_function_eV": {"clean": 5.33, "with_it": 4.73}, "d_band_centre_of_the_bonded_atoms_when_clean_eV": -1.46, "moment_of_the_cell_μB": {"clean": 41.45, "with_it": 41.37}, "largest_move_of_a_slab_atom_Å": 0.13, "wavenumbers_cm-1": "88 100 132 138 183 196 209 272 279 292 307 315 405 457 462 473 507 613 620 666 718 751 838 874 915 953 959 985 988 1131 1196 1223 1280 1335 1349 1408 1414 1463 2199 2906 2941 2980 3042 3045 3142", "structure_Å": "C1 0.00 0.00 2.88; H2 0.99 -0.46 2.90; H3 -0.76 -0.75 2.61; H4 -0.23 0.38 3.89; C5 -0.04 1.17 1.93; O6 -1.28 1.64 1.62; C7 1.00 2.22 1.96; H8 0.58 3.17 2.33; C9 2.35 1.90 2.49; C10 2.95 2.73 3.42; H11 3.64 3.75 2.20; H12 3.89 2.42 3.87; H13 2.35 3.48 3.94; O14 2.97 0.85 2.01; O15 3.96 4.18 1.30; Ni(s) 0.36 0.62 0.04; Ni(s) -0.99 2.83 0.03; Ni(s) -2.14 0.65 0.10; Ni(s) 1.48 2.78 0.06; Ni(s) 2.82 0.61 0.12; Ni(s) 4.03 2.77 -0.02; Ni(s) 2.72 4.96 0.06; Ni(s) 5.30 4.96 0.09"}}, "notes": ["Another path has a saddle in rev-vdW-DF2, at +0.09 eV from this top."], "run_times": ["a search for a fragment's poses with the learned potential PET-MAD (78 atoms): 692 s on 16 vCPUs (AMD EPYC).", "a search for a step's saddles with the learned potential PET-MAD (79 atoms): 860 s on 16 vCPUs (Intel Xeon).", "rev-vdW-DF2 search for a saddle and its ends in our DFT code, with the learned potential PET-MAD choosing the steps, 2 runs (79 atoms): 1,809 to 7,809 s each on 16 vCPUs (Intel Xeon).", "rev-vdW-DF2 relaxation of a slab in our DFT code (64 atoms): 78 s on 16 vCPUs (AMD EPYC).", "rev-vdW-DF2 single point on a slab in our DFT code, with a search for lower electronic states, 3 runs (64 to 79 atoms): 145 to 227 s each on 16 vCPUs (AMD EPYC, Intel Xeon).", "r²SCAN+rVV10 single point on a slab in our DFT code, with a search for lower electronic states, 2 runs (64 to 79 atoms): 467 to 550 s each on 16 vCPUs (AMD EPYC, Intel Xeon).", "optB88-vdW single point on a slab in our DFT code, with a search for lower electronic states, 2 runs (64 to 79 atoms): 158 to 164 s each on 16 vCPUs (AMD EPYC).", "RPBE single point on a slab in our DFT code, with a search for lower electronic states, 2 runs (64 to 79 atoms): 205 to 316 s each on 16 vCPUs (Intel Xeon).", "searches for saddles and their ends with a learned potential, and not DFT (79 atoms): 17 s on one shared H100.", "rev-vdW-DF2 force constants of an adsorbate by finite differences in our DFT code, 3 runs (79 atoms): 546 to 699 s each on 16 vCPUs (AMD EPYC)."]}